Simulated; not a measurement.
{"formula": "TiCoSi", "space_group": "P-62m", "property": "electron–phonon coupling and superconductivity", "method": {"name": "An attempt at harmonic phonons and their coupling to the electrons by linear response in r²SCAN, without spin–orbit coupling, and then at the isotropic Eliashberg equations, with an assumed μ* of 0.13, the conventional value (arXiv:cond-mat/9604124), which we take at the phonons' root mean square energy", "program": "dft", "known_error": "In our tests on 39 superconductors it gave 0.3 to 5.5 times the measured transition temperature, and typically 1.3 times, on 20 its λ was typically 1.5 times the value inferred from experiment, and a few metals that hardly superconduct, or don't, got transitions of up to 12 K."}, "notes": ["The remaining notes are on the crystal's structure and ground state.", "A real form can lie above another if it is made at high pressure or temperature. DFT can also misrank two forms, as r²SCAN puts rutile above anatase, and hcp Co above bcc.", "r²SCAN puts the magnetic metals Cr, Fe and Co too low in energy beside many of their compounds, so one that has been made can seem unstable, most of all where that element is among its competing phases.", "r²SCAN can give a metal moments that are too large, or that the real one lacks, and can choose the wrong order."], "caution": "Some of these results are doubtful; see the notes after them.", "structure": {"cell": {"a": 6.059, "c": 3.635}, "sites": [["Ti", "3f", 0.4316, 0, 0], ["Co", "3g", 0.7545, 0, 0.5], ["Si", "1a", 0, 0, 0], ["Si", "2d", "1/3", "2/3", 0.5]], "relaxed_in": "r²SCAN", "starting_structure": "a calculated one from the Materials Project"}, "values": {"electron_phonon_coupling_lambda": null, "superconducting_temperature_K": null}, "ground_state": {"method": "r²SCAN", "program": "dft", "energy_above_hull_meV_per_atom": 22, "magnetic_order": "antiferromagnetic"}, "notes_on_the_results": {"notes": ["No value is given. The ground state has moments, which a run in PBEsol didn't keep, and this calculation is of the crystal without them.", "The run for the linear response has 2.5 times as many states at the Fermi level as the ground state's, so its coupling could be that of another state. Relaxed again, its volume is 1.0% smaller and its cell's proportions change by 3%. The run's numbers follow all the same. They may be far off.", "The DFT code relaxed the crystal again in r²SCAN, where its volume is 1.0% smaller and its cell's proportions change by 3%. Linear response gave its harmonic phonons and their coupling to the electrons, on a mesh that stands for a supercell 11 Å wide. The electrons' smearing of 0.4 eV, with which the phonons were calculated, can hide a weak charge-density wave. For the sums over the Fermi surface, the phonons and their coupling were interpolated onto a much denser mesh.", "Coupling: λ = 0.39, with 0.98 states per eV per atom at r²SCAN's Fermi level. The density of states is averaged over much less than 0.1 eV, and a mean over that range differs from it. The phonons that couple have a logarithmic mean of 21.6 meV and a root mean square of 27.2 meV, so λ⟨ω²⟩ = 289 meV². That product goes inversely as the mass of the atoms that move, so it weighs light atoms most, and compares the strength of scattering only between crystals of like masses. The highest phonon is 58.2 meV.", "Phonons under 21.2 meV give half of λ. By wavevector, the 36% of the zone that couples most strongly gives half. The three lowest of the 27 branches give 33%. By the atoms that move, Ti gives 0.16, Co gives 0.15 and Si gives 0.08.", "Transition: the isotropic Eliashberg equations give 0.32 K with an assumed repulsion of μ* = 0.13 at the phonons' root mean square energy, 0.80 K with 0.10 and none down to 0.1 K with 0.16. McMillan's formula gives 0.38 K, and Allen and Dynes's 0.38 K.", "The anisotropic equations, which let the gap vary over the Fermi surface as it can in a clean crystal, and follow the density of states away from the Fermi level, give 0.58 K. At a quarter of that temperature, the middle 90% of the states at the Fermi level have gaps of 0.050 to 0.113 meV, a spread of 77% of their mean. With a transition under 1 K, that spread is unsure, and isn't among the values.", "The coupling makes the electrons 1 + λ = 1.39 times as heavy, and with that their heat capacity over the temperature is γ = 9.63 mJ/(mol K²) per formula unit. The bands alone give a plasma energy of E = 2.2 eV and a Fermi speed of v = 0.15 × 10⁶ m/s, in the mean over directions. Without defects, the London penetration depth is then ħc√(1 + λ)/E = 107 nm. Mitrović's fit gives a superconducting gap of Δ = 0.0488 meV for the isotropic transition, and so a coherence length of ħv/(πΔ(1 + λ)) = 474 nm.", "With an eighth of the points on the mesh for the Fermi surface, λ comes out within 1%, and the transition within 0.1 K. The full mesh's density of states is within 3% of the converged one. The phonons' own mesh wasn't refined. At q = (0, 0, 0.5) and q = (0.5, 0, 0.5) in the reciprocal axes of the cell that is given, where a distortion would double the primitive cell, the phonons are merely interpolated, so an instability there could be missed.", "The Fermi level lies on a narrow peak, where the density of states is 57% above its mean over about 0.2 eV either way. The smeared phonons don't feel that peak, and scattering would wash it out, so λ may be too high. Spin fluctuations are left out, and if they are strong here they would lower the transition, or remove it.", "The remaining notes are on the crystal's structure and ground state.", "The crystal lies 22 meV per atom above another structure of this formula, one from the Materials Project in space group Pnma."]}, "run_times": {"this_property": ["r²SCAN single point, 2 runs (9 atoms): 6 s (112 k-points) and 25 s (1,053 k-points) on 4 vCPUs.", "r²SCAN relaxation (9 atoms, 360 k-points, 7 steps): 25 s on 4 vCPUs (Intel Xeon).", "r²SCAN DFPT electron–phonon coupling with its ground state, Boltzmann resistivity and Eliashberg equations (9 atoms, 324 k-points, 12-point q-mesh, 6,144-point fine k- and q-mesh): 17 min on 60 vCPUs (Intel Xeon).", "Together these used 17 vCPU-hours."]}}